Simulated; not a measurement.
{"formula": "Bi2MnTe4", "space_group": "R-3m", "property": "the electronic and static permittivities, Born charges and optical vibrations at Γ", "method": {"name": "the dielectric response, starting from the crystal as relaxed in revPBE", "program": "our DFT code", "in_general": "Perturbation theory gives the electronic permittivity and, except in most magnets, the Born charges. Where it can't take the ground state's functional, another stands in. Harmonic vibrations give the ions' part. Against measurements, r²SCAN's electronic permittivity was typically 5% off (HSE06's 2%), at worst 31% high or 66% low, and the top frequency 3%. Across 120 crystals, r²SCAN's static permittivity was typically 4% off below 20, and 21% above. Our DFT code gives the electrons' response and force constants. A repeat uses VASP. Our own scripts take slopes where runs give only forces or Berry phases, impose symmetry and sum rules, find the modes, and apply Gonze and Lee's formulas."}, "caution": "Some of these results are doubtful; see the notes after them.", "structure": {"cell": {"a": 4.384, "c": 52.08}, "sites": [["Bi", "6c", 0, 0, 0.4048], ["Mn", "3a", 0, 0, 0], ["Te", "6c", 0, 0, 0.1048], ["Te", "6c", 0, 0, 0.3038]], "relaxed_in": "revPBE", "starting_structure": "a measured one from the Crystallography Open Database"}, "values": {"electronic_permittivity": null, "static_permittivity": null, "refractive_index": null, "birefringence": null, "lowest_optical_vibration_at_Γ_in_cm⁻¹": null, "highest_vibration_at_Γ_without_the_longitudinal_shift_in_cm⁻¹": null, "highest_vibration_at_Γ_with_the_longitudinal_shift_in_cm⁻¹": null}, "notes_on_the_results": {"notes": ["Permittivity: no result. The response to a field would need more k-points than we allow for this cell."], "on_the_method": {"caveats": ["Its layers, chains or molecules are all but unbound in this functional, so its volume probably depends on where the relaxation stopped."]}}, "run_times": {"this_calculation": ["Our DFT code, revPBE DFPT Γ-point phonons, permittivity and Born charges with their ground state (14 atoms, 49 k-points, 600-point k-mesh for the field's response in a reduced basis, spin-polarised): 12 min on 32 vCPUs (AMD EPYC).", "Our DFT code, revPBE DFPT permittivity and Born charges with their ground state (14 atoms, 192 k-points, spin-polarised): 28 min on 32 vCPUs (AMD EPYC).", "Together these used 22 vCPU-hours."]}}